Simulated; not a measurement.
{"material": "amorphous ZrSiO₄", "defect": "interstitial Ag", "method": "These results are calculated by density functional theory, in the hybrid HSE06 unless a key names another functional. The film is modelled by 6 periodic cells, with no surface, which were chosen from 8 for a low energy, a wide gap and few dangling bonds. First the learned potential PET-MAD-S 1.6 quenched them from the melt at about 70 K/ps, with springs to keep hot anions from pairing. r²SCAN then aged each by keeping whichever of over 100 local disturbances lowered it, and r²SCAN+rVV10 relaxed it to zero stress. Plain r²SCAN then relaxed its atoms once more. Each site is a random hollow of a cell. The film only relaxes about the defect, and isn't melted or annealed with it, so an impurity that was there during growth may be bonded otherwise. The search can move the defect by a bond or more, and to another place at each charge. Our plane-wave PAW DFT code relaxed each charge at fixed volume and spin, first in r²SCAN (500 eV) from distorted starts and from the neighbouring charges' structures, and then in HSE06 (450 eV) from the best of those, and at some sites also from the bond that two holes make in the cell with nothing added, at Γ. Spin–orbit coupling and zero-point motion are left out. Charged cells have Kumagai and Oba's correction, and vertical levels that of Gake et al., both in our own code, with the film's dielectric constants from perturbation theory in r²SCAN, at Γ in one to three of its cells. A carrier that is trapped away from the defect gets a point charge of its own, even in a neutral cell. Where such a neutral has one pair and no spin, the defect's point charge is shifted by the dipole of the ions' moves. With a distant carrier the correction is rough, and can be off by more than the error stated below.", "known_error": "In our tests, mostly on vacancies, H and main-group guests in oxides and nitrides, a site's thermodynamic level in HSE06 moved by 0.05 eV in VASP at the same structures (root mean square), by 0.2 in a cell four times as large, and by 0.2 with 60% more starts, which moved a mean of six sites by 0.1. Most hardly moved, and a few by 1 eV or more. Those starts moved HSE06's vertical levels by 0.4 eV, and formation energies in both HSE06 and r²SCAN by 0.2, apart from two sites in Si₃N₄. Where we compared them, HSE06's gaps of such cells lay from about 1.5 eV under measured ones (SiO₂ and AlN) to about 1 over (Nb₂O₅), so whether a level near an edge is in a real film's gap isn't settled.", "check_against_measurements": "In HSE06, eleven vertical levels in amorphous oxides were 0.9 eV from measured absorption, photoemission and detrapping energies (root mean square), which misses our bar of 0.6, though an absorption also has the attraction that these leave out. The error in a change was 1.2 eV, against 2.1 for predicting none. HSE06's thermodynamic levels in two silicate glasses failed against redox potentials in melts: under 80% of pairs were in order, and changes were worse than predicting none. A melt compensates each charge and these cells don't, and the errors follow the defect's charge, by about 1 eV for each unit.", "definitions": "A level is the Fermi level at which two relaxed charges are equal in energy, whatever barrier lies between them. A vertical level keeps the atoms of its first charge, and has no attraction between electron and hole. Each method's edges are its own highest filled and lowest empty levels of the same cell with nothing added. They can be tail states, and they and the film's own traps can lie on the miscoordinated atoms that a fast quench leaves. U is the level at which a charge gains an electron less that at which it loses one. It is given only at sites where every carrier is on or beside the defect, and the spin on the Ag changes in both steps with no bond between anions made or broken, so its mean needn't be the difference of the mean levels. A carrier counts as spread if under about half of it lies in a sphere of 15 atoms' volume. So small a cell can't hold a shallow, hydrogen-like state. A state with no unpaired electron is spin-restricted. Each method has its own state of each charge, which is the lowest that it found before any correction, except that one with a spread carrier has to be 0.7 eV lower to count, and one with a carrier trapped elsewhere 0.5 eV. Charges that weren't tried can be lower, as the film itself can trap further carriers. A bond is any contact within 0.45 Å of the covalent radii's sum that no third atom bridges at over 80°. But two cations, or two anions, that have two N or O neighbours in common count as bonded only if they share a filled orbital near the gap. Formation energies have the Fermi level at the method's own valence edge, and exchange atoms with fcc Ag. They leave out what the glass itself gained, where undoing the defect shows a gain. If the Ag held all the change, its formal valence would be the charge. An atom's spin or share is that in its Voronoi cell. Where a state lists contacts between the film's cations, two that have an N or O neighbour in common appear only if they share a filled orbital near the gap. A real bond can be missing from that list.", "charges_tried": ["+3", "+2", "+1", "0", "−1"], "site": "3 of 6", "place_angstrom": [2.04, 5.52, 5.72], "the_host_cells_atoms_by_number_of_bonds_in_r2scan": {"O": {"2": 35, "3": 36, "4": 1}, "Si": {"4": 18}, "Zr": {"5": 2, "6": 12, "7": 4}}, "structure_before_relaxing_made_from_the_r2scan_host": {"lattice_angstrom": [[10.848, -0.002, -0.094], [0.002, 11.508, -0.171], [-0.094, -0.176, 11.243]], "positions_angstrom": {"O1": [0.78, 3.13, 5.16], "O2": [8.02, 4.83, 6.69], "O3": [3.99, 6.51, 6.01], "O4": [7.89, 0.67, 5.81], "O5": [2.69, 11.34, 8.39], "O6": [3.62, 6.67, 0.74], "O7": [9.21, 7.22, 9.17], "O8": [5.0, 9.96, 8.96], "O9": [8.06, 8.43, 2.76], "O10": [6.27, 6.5, 0.48], "O11": [8.39, 2.78, 8.98], "O12": [2.01, 3.77, 9.98], "O13": [9.93, 1.72, 6.6], "O14": [1.41, 6.09, 8.55], "O15": [4.26, 0.64, 5.85], "O16": [6.31, 8.15, 7.55], "O17": [3.59, 4.4, 3.79], "O18": [5.92, 10.49, 6.37], "O19": [2.33, 8.51, 7.72], "O20": [8.98, 3.4, 0.19], "O21": [10.34, 4.21, 2.33], "O22": [10.35, 4.62, 9.74], "O23": [9.97, 0.84, 4.06], "O24": [1.38, 7.99, 1.55], "O25": [10.65, 4.18, 7.25], "O26": [-0.04, 9.41, 8.21], "O27": [10.43, 7.43, 3.07], "O28": [1.72, 0.41, 10.93], "O29": [10.73, 1.99, 9.95], "O30": [5.35, 2.07, 4.16], "O31": [4.7, 7.31, 9.29], "O32": [9.02, 5.8, 1.0], "O33": [6.46, 0.85, 8.43], "O34": [1.26, 10.71, 3.89], "O35": [2.81, 1.86, 3.83], "O36": [6.04, 3.16, 10.44], "O37": [8.55, 5.71, 4.28], "O38": [10.49, 9.04, 5.04], "O39": [7.59, 8.79, 5.36], "O40": [4.85, 2.76, 1.59], "O41": [5.09, 6.25, 2.82], "O42": [9.86, 6.91, 6.44], "O43": [4.05, 2.05, 8.38], "O44": [5.1, 8.67, 1.5], "O45": [7.59, 5.12, 9.41], "O46": [1.25, 6.22, -0.11], "O47": [9.02, -0.09, 9.77], "O48": [3.81, 4.74, 8.21], "O49": [2.45, 8.43, 10.49], "O50": [1.62, 5.68, 3.09], "O51": [8.16, 10.02, 7.68], "O52": [7.44, 3.96, 2.23], "O53": [3.29, 8.52, 3.32], "O54": [0.8, 0.64, 2.0], "O55": [7.84, 10.41, 0.95], "O56": [4.06, 1.56, -0.35], "O57": [8.59, 3.05, 4.76], "O58": [6.32, 4.44, 4.81], "O59": [9.15, 1.08, 1.29], "O60": [1.45, 2.14, 7.64], "O61": [3.57, 10.86, 1.86], "O62": [10.12, 10.1, 2.32], "O63": [6.59, 1.1, 0.5], "O64": [7.26, 12.07, 2.9], "O65": [7.05, 8.5, 10.0], "O66": [6.07, 3.52, 7.81], "O67": [5.33, 10.14, 3.67], "O68": [1.95, 2.95, 1.56], "O69": [1.73, 7.52, 5.07], "O70": [9.23, 8.39, 0.35], "O71": [3.9, 3.2, 6.08], "O72": [0.03, 9.95, 10.64], "Si73": [4.3, 9.6, 2.57], "Si74": [7.0, 9.33, 6.71], "Si75": [9.64, 3.15, 10.04], "Si76": [2.3, 7.48, 0.33], "Si77": [6.91, 3.65, 9.17], "Si78": [5.07, 7.05, 1.38], "Si79": [0.38, 2.84, 6.69], "Si80": [5.72, 8.52, 9.04], "Si81": [8.79, 9.31, 1.65], "Si82": [0.07, 11.42, 3.08], "Si83": [4.45, 3.42, 7.59], "Si84": [8.87, 4.24, 1.58], "Si85": [7.67, 0.48, 1.53], "Si86": [1.13, 5.06, 9.76], "Si87": [9.09, 1.59, 5.17], "Si88": [3.94, 2.0, 4.99], "Si89": [7.89, 4.5, 5.12], "Si90": [5.47, 2.21, 0.18], "Zr91": [10.52, 0.35, 11.28], "Zr92": [8.9, 7.65, 4.44], "Zr93": [1.15, 8.77, 3.56], "Zr94": [3.38, 6.45, 4.18], "Zr95": [7.85, 6.7, 10.78], "Zr96": [2.25, 1.83, 9.44], "Zr97": [9.21, 9.27, 9.5], "Zr98": [0.13, 6.18, 1.83], "Zr99": [3.42, 6.66, 7.9], "Zr100": [1.64, 3.61, 3.38], "Zr101": [9.36, 5.58, 7.84], "Zr102": [8.28, 0.62, 8.04], "Zr103": [1.72, 9.8, 9.26], "Zr104": [4.66, 0.03, 7.9], "Zr105": [5.54, 4.06, 3.07], "Zr106": [2.9, 1.21, 1.49], "Zr107": [0.54, 8.17, 6.65], "Zr108": [6.13, 11.68, 4.51], "Ag109": [2.04, 5.52, 5.72]}}, "gap_in_hse06_ev": 5.61, "gap_in_r2scan_ev": 4.39, "levels": [{"charges": "+3/+2", "above_valence_edge_in_hse06_ev": 0.15, "below_conduction_edge_in_hse06_ev": 5.46, "above_valence_edge_in_r2scan_ev": -0.48}, {"charges": "+2/+1", "above_valence_edge_in_hse06_ev": 0.71, "below_conduction_edge_in_hse06_ev": 4.9, "above_valence_edge_in_r2scan_ev": 0.18}, {"charges": "+1/0", "above_valence_edge_in_hse06_ev": 4.28, "below_conduction_edge_in_hse06_ev": 1.33, "above_valence_edge_in_r2scan_ev": 3.34}, {"charges": "0/−1", "above_valence_edge_in_hse06_ev": 3.93, "below_conduction_edge_in_hse06_ev": 1.68, "above_valence_edge_in_r2scan_ev": 3.08}, {"charges": "+1/−1", "above_valence_edge_in_hse06_ev": 4.11, "below_conduction_edge_in_hse06_ev": 1.5, "above_valence_edge_in_r2scan_ev": 3.21}], "vertical_levels": [{"from_charge": "+3", "to_charge": "+2", "above_valence_edge_in_hse06_ev": 4.57, "below_conduction_edge_in_hse06_ev": 1.04}, {"from_charge": "+2", "to_charge": "+1", "above_valence_edge_in_hse06_ev": 2.07, "below_conduction_edge_in_hse06_ev": 3.54}, {"from_charge": "+1", "to_charge": "+2", "above_valence_edge_in_hse06_ev": -0.45, "below_conduction_edge_in_hse06_ev": 6.06, "notes_on_hse06": ["Here it lies within the valence band."]}, {"from_charge": "0", "to_charge": "+1", "above_valence_edge_in_hse06_ev": 2.73, "below_conduction_edge_in_hse06_ev": 2.88}, {"from_charge": "0", "to_charge": "−1", "above_valence_edge_in_hse06_ev": 5.0, "below_conduction_edge_in_hse06_ev": 0.61}, {"from_charge": "−1", "to_charge": "0", "above_valence_edge_in_hse06_ev": 2.87, "below_conduction_edge_in_hse06_ev": 2.74}], "u_by_charge_in_hse06_ev": {"+1": 3.58, "0": -0.35}, "states_in_hse06": [{"charge": "+3", "unpaired_electrons": 0, "carriers": "on or beside the defect", "lowest_of_the_charges_tried_at_fermi_levels": "below 0.15 eV", "formation_energy_in_r2scan_ev": -0.75, "correction_included_in_hse06_ev": 2.12, "bonds_of_the_added_Ag": "O at 2.33, O at 2.46, O at 2.48, O at 2.51, Zr at 3.00 Å", "new_bonds_between_anions": ["O1–O35 at 1.45 Å"], "other_minima": [{"uncorrected_energy_over_this_in_hse06_ev": 0.13, "unpaired_electrons": 2, "carriers": "some trapped elsewhere in the film"}, {"uncorrected_energy_over_this_in_hse06_ev": 0.32, "unpaired_electrons": 0}, {"uncorrected_energy_over_this_in_hse06_ev": 0.49, "unpaired_electrons": 2}], "unpaired_electrons_tried_in_either_method": [0, 2], "starts": {"HSE06": 7, "r²SCAN": 27}, "largest_force_ev_per_angstrom": 0.023, "relaxed_positions_of_atoms_that_moved_over_0.15_angstrom": {"O1": [1.21, 2.98, 5.2], "O4": [7.84, 0.82, 5.8], "O13": [10.06, 1.64, 6.51], "O15": [4.28, 0.88, 6.03], "O16": [6.15, 8.24, 7.5], "O22": [10.45, 4.53, 9.58], "O25": [10.73, 4.22, 6.88], "O28": [1.65, 0.24, 10.8], "O30": [4.85, 2.09, 4.02], "O35": [2.2, 2.04, 4.73], "O36": [6.14, 3.07, 10.36], "O40": [5.04, 3.22, 1.4], "O43": [4.07, 2.14, 8.51], "O44": [5.23, 8.58, 1.71], "O48": [3.96, 4.86, 8.49], "O50": [1.67, 5.7, 2.91], "O54": [0.71, 0.56, 1.89], "O55": [7.58, 10.4, 1.2], "O57": [8.85, 3.14, 4.78], "O58": [6.42, 4.17, 4.84], "O59": [9.04, 0.96, 1.27], "O61": [3.5, 10.61, 1.82], "O63": [6.43, 1.1, 0.62], "O64": [7.15, 12.32, 3.0], "O67": [5.22, 10.31, 3.73], "O68": [2.35, 2.61, 1.78], "O70": [9.09, 8.45, 0.34], "O71": [3.93, 3.47, 6.29], "Si83": [4.52, 3.55, 7.8], "Si85": [7.53, 0.5, 1.63], "Si88": [3.84, 2.25, 5.29], "Zr91": [10.36, 0.29, 11.21], "Zr100": [1.72, 3.7, 3.15], "Zr106": [2.77, 0.75, 1.25], "Zr108": [5.98, 11.86, 4.55], "Ag109": [0.11, 5.44, 5.0]}}, {"charge": "+2", "unpaired_electrons": 1, "carriers": "on or beside the defect", "lowest_of_the_charges_tried_at_fermi_levels": "above 0.15 eV and below 0.71 eV", "formation_energy_in_r2scan_ev": -1.23, "correction_included_in_hse06_ev": 1.12, "bonds_of_the_added_Ag": "O at 2.14, O at 2.16, O at 2.32, O at 2.33, O at 2.54 Å", "atoms_with_most_spin": [{"atom": "Ag109", "spin": 0.41}, {"atom": "O25", "spin": 0.23, "from_the_added_atom_angstrom": 2.1, "bonds": "Si at 1.64, Zr at 2.13, Ag at 2.14 Å"}, {"atom": "O1", "spin": 0.22, "from_the_added_atom_angstrom": 2.2, "bonds": "Si at 1.65, Zr at 2.16, Ag at 2.16 Å"}], "other_minima": [{"uncorrected_energy_over_this_in_hse06_ev": 0.53, "unpaired_electrons": 1}, {"uncorrected_energy_over_this_in_hse06_ev": 0.55, "unpaired_electrons": 1}], "unpaired_electrons_tried_in_either_method": [1], "starts": {"HSE06": 5, "r²SCAN": 25}, "largest_force_ev_per_angstrom": 0.032, "relaxed_positions_of_atoms_that_moved_over_0.15_angstrom": {"O22": [10.39, 4.53, 9.59], "O25": [10.68, 4.24, 7.04], "O37": [8.71, 5.71, 4.34], "O42": [10.04, 6.86, 6.46], "O50": [1.47, 5.62, 3.35], "Zr100": [1.79, 3.53, 3.26], "Ag109": [0.21, 5.23, 5.27]}}, {"charge": "+1", "unpaired_electrons": 0, "carriers": "on or beside the defect", "lowest_of_the_charges_tried_at_fermi_levels": "above 0.71 eV and below 4.11 eV", "formation_energy_in_r2scan_ev": -1.05, "correction_included_in_hse06_ev": 0.41, "bonds_of_the_added_Ag": "O at 2.35, O at 2.43, O at 2.43, O at 2.51, O at 2.54 Å", "other_minima": [{"uncorrected_energy_over_this_in_hse06_ev": 0.26, "unpaired_electrons": 0}], "unpaired_electrons_tried_in_either_method": [0, 2], "starts": {"HSE06": 4, "r²SCAN": 18}, "largest_force_ev_per_angstrom": 0.015, "relaxed_positions_of_atoms_that_moved_over_0.15_angstrom": {"Ag109": [0.11, 5.37, 5.08]}}, {"charge": "0", "unpaired_electrons": 1, "carriers": "on or beside the defect", "formation_energy_in_r2scan_ev": 2.29, "bonds_of_the_added_Ag": "O at 2.47, Zr at 3.04, Zr at 3.11 Å", "atoms_with_most_spin": [{"atom": "Ag109", "spin": 0.32}, {"atom": "Zr94", "spin": 0.1, "from_the_added_atom_angstrom": 3.1, "bonds": "O at 1.93, O at 2.11, O at 2.13, O at 2.17, O at 2.26, O at 2.26, Ag at 3.11 Å"}], "unpaired_electrons_tried_in_either_method": [1], "starts": {"HSE06": 3, "r²SCAN": 13}, "largest_force_ev_per_angstrom": 0.014, "relaxed_positions_of_atoms_that_moved_over_0.15_angstrom": {"O3": [4.5, 6.8, 5.71], "O8": [5.07, 10.11, 9.03], "O12": [1.95, 3.86, 9.74], "O13": [9.88, 1.57, 6.55], "O14": [0.84, 6.15, 8.46], "O16": [6.07, 8.21, 7.58], "O19": [2.52, 8.37, 7.73], "O25": [10.59, 3.95, 7.37], "O26": [0.06, 9.22, 8.14], "O31": [4.73, 7.44, 9.42], "O38": [10.58, 8.85, 5.11], "O39": [7.54, 8.6, 5.44], "O48": [3.87, 4.97, 8.01], "O55": [7.7, 10.35, 1.08], "O59": [9.12, 0.94, 1.2], "O60": [1.39, 1.93, 7.63], "O69": [1.91, 7.61, 5.04], "Si79": [0.31, 2.67, 6.72], "Si80": [5.74, 8.66, 9.17], "Si86": [1.0, 5.13, 9.69], "Zr99": [4.0, 6.93, 7.6], "Zr107": [0.71, 7.87, 6.68], "Ag109": [1.83, 5.06, 6.35]}}, {"charge": "−1", "unpaired_electrons": 0, "carriers": "on or beside the defect", "lowest_of_the_charges_tried_at_fermi_levels": "above 4.11 eV", "formation_energy_in_r2scan_ev": 5.37, "correction_included_in_hse06_ev": -0.12, "bonds_of_the_added_Ag": "O at 2.54, Zr at 2.88, Zr at 2.98, Zr at 2.99 Å", "other_minima": [{"uncorrected_energy_over_this_in_hse06_ev": 0.07, "unpaired_electrons": 0}], "unpaired_electrons_tried_in_either_method": [0], "starts": {"HSE06": 2, "r²SCAN": 13}, "largest_force_ev_per_angstrom": 0.032, "relaxed_positions_of_atoms_that_moved_over_0.15_angstrom": {"O3": [4.59, 6.82, 5.69], "O12": [1.95, 3.85, 9.73], "O13": [9.88, 1.58, 6.58], "O14": [0.79, 6.17, 8.52], "O19": [2.54, 8.35, 7.7], "O22": [10.26, 4.58, 9.86], "O25": [10.61, 3.96, 7.39], "O26": [0.07, 9.14, 8.13], "O28": [1.72, 0.57, 10.99], "O38": [10.59, 8.82, 5.08], "O48": [3.97, 4.9, 8.07], "O53": [3.26, 8.56, 3.13], "O55": [7.69, 10.35, 1.07], "O59": [9.12, 0.93, 1.2], "O60": [1.4, 1.91, 7.64], "O69": [2.0, 7.79, 5.01], "O72": [0.12, 9.96, 10.47], "Si79": [0.32, 2.66, 6.74], "Si86": [0.99, 5.11, 9.71], "Zr97": [9.31, 9.21, 9.37], "Zr99": [3.97, 6.82, 7.52], "Zr103": [1.8, 9.66, 9.13], "Zr107": [0.77, 7.78, 6.64], "Ag109": [1.84, 5.13, 6.28]}}]}